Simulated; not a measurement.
{"formula": "Y5PTe5", "space_group": "C2/m", "property": "surface energy and work function", "of": {"face": "(0 0 1)", "terminations": ["Te, with Y at 0.19 Å and Te at 1.28 Å beneath it as cut", "Te, with Te at 1.31 Å and Y at 1.51 Å beneath it as cut"]}, "method": {"name": "r²SCAN+rVV10 on a slab", "program": "dft", "known_error": "In our r²SCAN tests, work functions were 0.2 eV too low on average and up to 0.7 (37 faces of 16 crystals), and five elements' mean surface energies within 21% of measurement; compounds' are untested."}, "notes": ["The surface stress is rough: in our test on one face of a metal, it went from 0.8 to 1.9 N/m with the mesh and the thickness.", "The cut breaks 9.8 Y–Te (2.99 to 3.15 Å) bonds per nm², for the two new faces together.", "The slab's two sides differ, so its energy and stress are their means, and any pair of numbers is in the order of the terminations.", "The slab is bare and stoichiometric. A learned potential (PET-OMat) chose its cut and starting positions, from which r²SCAN+rVV10 relaxed it, with its middle held. A reconstruction may have been missed, and no other thickness was tried.", "The values leave out spin–orbit coupling."], "structure": {"cell": {"a": 13.502, "b": 6.052, "c": 8.5, "beta": 108.79}, "sites": [["Y", "2a", 0, 0, 0], ["Y", "4i", 0.3449, 0, 0.1562], ["Y", "4i", 0.3465, 0, 0.6872], ["P", "2b", 0, 0.5, 0], ["Te", "2d", 0, 0.5, 0.5], ["Te", "4i", 0.1627, 0, 0.8221], ["Te", "4i", 0.1714, 0, 0.3367]], "relaxed_in": "r²SCAN+rVV10", "starting_structure": "a calculated one from the Alexandria database", "slab": {"atoms": 22, "thickness_A": 16.1, "surface_cell": {"a": 6.05, "b": 7.4, "gamma": 114.1}}}, "values": {"mean_surface_energy_J_per_m2": 0.77, "work_function_eV": [3.0, 5.11], "mean_tensile_surface_stress_averaged_over_directions_N_per_m": 0.7, "outer_atoms_move_out_from_slab_middle_A": [{"Te": 0.12}, {"Te": 0.03}]}, "ground_state": {"method": "r²SCAN+rVV10", "program": "dft", "energy_above_hull_meV_per_atom": 30, "magnetic_order": "none"}, "notes_on_the_results": {"notes": ["Another cut of this face gives 0.72 J/m²."]}, "run_times": {"this_property": ["The learned potential PET-OMat, first guess at the structure, which DFT may not use (11 atoms): 7 s on 4 vCPUs (Intel Xeon).", "The learned potential PET-OMat, screening and relaxations of candidate slabs, 3 runs (at most 112 atoms): from 36 s (1 face) to 3.8 min (15 faces) on 16 vCPUs (AMD EPYC), summing to 5.3 min.", "r²SCAN+rVV10 relaxation in a fixed cell, 4 runs (cell with vacuum): from 67 s (44 atoms, 15 k-points, 4 steps) to 2.1 min (44 atoms, 20 k-points, 5 steps) on 16 vCPUs (Intel Xeon), summing to 6.0 min.", "r²SCAN+rVV10 single point, 8 runs: from 64 s (22 atoms, 81 k-points, cell with vacuum) to 3.0 min (44 atoms, 40 k-points, cell with vacuum) on 16 vCPUs (Intel Xeon), summing to 13 min.", "Together these used 6.6 vCPU-hours.", "These runs were for 4 cuts of its faces together."]}}